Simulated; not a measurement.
{"formula": "TlSe", "space_group": "I4/mcm", "property": "the band gap in LAK, TASK, mTASK or HLE17, semilocal stand-ins for a hybrid", "method": {"name": "a meta-GGA made for gaps, starting from the crystal as relaxed in r²SCAN+rVV10", "program": "VASP 6.6.1", "settings": {"functional": "mTASK"}, "run_in": "mTASK", "in_general": "Each meta-GGA is self-consistent on the ground state's structure and magnetic order, without spin–orbit coupling. In our tests against measured gaps, mean errors for s–p semiconductors and wide-gap insulators were: TASK +0.1 and −0.5 eV, mTASK +0.4 and +0.5, LAK −0.2 and −2.4, HLE17 −0.3 and −1.7, and r²SCAN −0.6 and −2.5. All were low for oxides with empty d shells, and TASK averaged −0.7 in oxides and fluorides. VASP gives the levels, and our own scripts find the band edges. Any check in GPAW calls Libxc through a wrapper of our own for LAK and HLE17, and makes some of its PAW files afresh.", "caveats": ["With Tl, Pb or Bi, mTASK's gaps lay 1.0 eV over the measured ones on average in our six tests, partly for want of spin–orbit coupling."]}, "notes": ["With Tl, Pb or Bi, mTASK's gaps lay 1.0 eV over the measured ones on average in our six tests, partly for want of spin–orbit coupling."], "structure": {"cell": {"a": 8.023, "c": 7.027}, "sites": [["Tl", "4a", 0, 0, 0.25], ["Tl", "4b", 0, 0.5, 0.25], ["Se", "8h", 0.1802, 0.6802, 0]], "relaxed_in": "r²SCAN+rVV10", "starting_structure": "a measured one from the Crystallography Open Database"}, "values": {"band_gap_in_mTASK_in_eV": 0.6, "excess_of_the_least_direct_gap_over_the_band_gap_in_mTASK_in_eV": 0.79}, "notes_on_the_results": {"notes": ["Band gap in mTASK, by VASP, on the structure that r²SCAN+rVV10 gave: 0.60 eV, indirect, from the zone-boundary point k = (1, 0, 0) to a point near k = (0.5, 0.5, 0.26). The least direct gap is 1.40 eV, at a point near k = (0.01, 0, 0.86). Here k is in the reciprocal axes of the conventional cell.", "Band gap in r²SCAN+rVV10 itself, by our DFT code in the ground state: 0.14 eV, indirect, from the zone-boundary point k = (1, 0, 0) to a point near k = (0.5, 0.5, 0.26)."]}, "run_times": {"this_calculation": ["VASP, mTASK ground state and band-edge search (8 atoms, 5×5×5 k-mesh): 3.4 min on 16 vCPUs (Intel Xeon)."]}}